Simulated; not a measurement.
{"step": "AlH(CH3)2Cl* → AlH(CH3)2* + Cl*", "face": "η₂-CuAl(001)", "about": "Part of a network of reactions for the thermal atomic layer deposition of CuAl on itself. The slab was cut from the crystal at rev-vdW-DF2's lattice (a = 12.064, b = 4.085, c = 6.914 Å), and is 11.3 Å thick, with its lowest 70% of atoms held and Al and Cu outermost. That cell is monoclinic, with β = 124.9°. In rev-vdW-DF2 it had the lowest surface energy of 43 endings of 6 low-index faces that aren't polar, each in its smallest cell, at chemical potentials midway between those of the film's equilibria with its two neighbouring solids. In rev-vdW-DF2's tests of this slab with Cl, CO and an adatom, a finer k-mesh than the energies' moved an energy of adsorption by up to 0.02 eV (1.6%), a wider cell (where the site was the same) by 0.01 eV (1.1%), and more held layers by 0.05 eV (3.6%), where the percentages are of those energies' mean size. The film is taken to be this form of the crystal, though it may grow in another, or be amorphous.", "method": "Plane-wave PAW DFT in our DFT code. rev-vdW-DF2 made the structures and vibrations, from starts that learned potentials proposed, and r²SCAN+rVV10, optB88-vdW and RPBE are single points on those structures. optB88-vdW is close kin to rev-vdW-DF2, so their agreement shows little, and RPBE has no dispersion, so it binds large fragments too weakly. A star marks what is adsorbed. Each fragment is alone in its cell on a clean face, where a film that grows is crowded and rough. Energies are electronic, with no zero-point energy unless they say so. The slab is Al60Cu55, with its lowest 80 atoms held, in a cell of 1.23 nm² by 30 Å, with a dipole correction. Its k-mesh is 2×2 shifted for structures and 3×3 shifted for energies, which are extrapolated from a Gaussian smearing of 0.2 eV. Each energy had a search for lower electronic states. rev-vdW-DF2's also tested for a magnet, and the other methods have spin only where it found one. Wavenumbers are with the slab held still, so by the reduced mass the stretch of a bond to one of its atoms is too low, by up to about half where that atom is much the lighter. Reactants and products are each at their lowest found, and apart, from runs that aren't among those timed here. For a metal complex that any cycle doses, a whole silane, H2, O2, O3 and N2O, that is only among the forms in which it lands from the gas. Atoms count as bonded within 1.22 times the sum of their covalent radii plus 0.1 Å, and hollows of different stacking aren't told apart.", "search": "The learned potential PET-MAD began 18 scans and 40 guesses with the bonds half made, and refined the lowest, which it also tried at 24 other places. Another learned potential climbed from 32 copies of the lowest tops. DFT tried 2 of the lowest paths, and a lower one may exist. Moves between sites and conformers are taken to be faster than the step. One calculator jumped between all these structures, which is the likely cause of any warning on its trajectory's energy.", "known_errors": ["Against 15 barriers of small molecules on Ru, Rh, Ir and NiAl, derived from measurements (three are those of functionals that match molecular beams, one of them RPBE), the mean absolute error was 0.41 eV (46% of the mean size) in rev-vdW-DF2, 0.50 (55%) in r²SCAN+rVV10, 0.35 (39%) in optB88-vdW and 0.16 (18%) in RPBE. On average rev-vdW-DF2 put the 7 from the gas 0.56 eV (77%) too low, the 5 splittings on the surface 0.29 eV (31%) too low and the 3 recombinations 0.28 eV (22%) too high. In rev-vdW-DF2, 29 differences between them of over 0.2 eV (0.87 on average) were 58% off, and 86% had the right sign. So rev-vdW-DF2 missed our pass mark (0.2 eV and 25%, with differences under 50% off and 85% right in sign). RPBE met it. Trends between faces are barely tested. No measured case had a halogen, a precursor or a large ligand, or was on Mo or a silicide.", "In all 26 whole reactions that were checked against tabulated enthalpies (of metal halides, carbonyls and RuO₄), all four methods put the way from the gaseous precursor to the film too far uphill, by a mean 1.6 to 1.9 eV a molecule (47% to 57% of the mean size). Their spread doesn't show this error, and how it's shared among the steps is unknown.", "A random 162 steps were searched again on PET-MAD alone, about three times as hard and from another seed. In rev-vdW-DF2 its top was over 0.1 eV lower (about 14% of a typical barrier) in 24, and that much higher in 11. Only 10 of the lower ones were converged saddles that lead to the products, and those were at most 0.5 eV lower.", "As a test of the program alone, VASP made r²SCAN+rVV10 single points on the same structures for 1099 steps of smaller fragments without spin. Its barriers differed from our DFT code's by a mean 0.004 eV (0.6% of their mean size), and by at most 0.03."], "outcome": "The top is a saddle that was converged on DFT's forces, with a negative curvature along its mode. DFT relaxations from its two sides gave the structures before and after it. Those could stop at 0.05 eV/Å, so either may be a shelf and no true minimum.", "top_above_the_reactants_eV": {"rev-vdW-DF2": 0.23, "r²SCAN+rVV10": 0.16, "optB88-vdW": 0.33, "RPBE": 0.53, "range": "0.37 eV, 118% of their mean size (0.17 eV without RPBE)"}, "reaction_energy_eV": {"rev-vdW-DF2": -0.04, "r²SCAN+rVV10": -0.15, "optB88-vdW": 0.05, "RPBE": 0.08, "range": "0.23 eV, of values near zero (0.20 eV without RPBE)", "signs": "differ"}, "rates": {"about": "By transition-state theory, at kT/h over the highest in free energy of the top and the two sides, with no tunnelling, diffusion or count of equivalent paths. Where two fragments meet, a constant is per site, and is to be multiplied by both coverages. The adsorbate's atoms vibrate harmonically on a rigid slab, with imaginary modes and those under 50 cm⁻¹ raised to that, which understates the entropy of what is loosely bound.", "°C": [200, 300, 400], "forward": {"rev-vdW-DF2_zero_point_change_to_the_top_eV": 0.0, "rev-vdW-DF2_prefactor_over_the_top_at_300_°C_per_s": "2.1e+11", "log10_rate_constant_per_s": {"rev-vdW-DF2": [8.9, 9.3, 9.6], "r²SCAN+rVV10": [9.7, 10.0, 10.2], "optB88-vdW": [7.9, 8.5, 8.9], "RPBE": [5.8, 6.7, 7.4], "range": [3.9, 3.3, 2.8], "range_without_RPBE": [1.8, 1.5, 1.3]}}, "backward": {"rev-vdW-DF2_zero_point_change_to_the_top_eV": 0.0, "rev-vdW-DF2_prefactor_over_the_top_at_300_°C_per_s": "8.0e+11", "log10_rate_constant_per_s": {"rev-vdW-DF2": [9.0, 9.5, 9.9], "r²SCAN+rVV10": [8.6, 9.2, 9.6], "optB88-vdW": [8.9, 9.5, 9.8], "RPBE": [7.2, 8.0, 8.6], "range": [1.8, 1.5, 1.3], "range_without_RPBE": [0.4, 0.3, 0.3]}}}, "in_rev-vdW-DF2": {"apart": {"AlH(CH3)2Cl*": "Cl to 1 Al; H to 1 Al", "AlH(CH3)2*": "Al to 3 Al and 2 Cu; C to 1 Al; H to 1 Al", "Cl*": "Cl to 1 Al"}, "along_the_path": {"before": {"eV_against_the_top_on_the_structures_mesh": -0.09, "parting_Al1–Cl10_Å": 2.58, "bonded": "Al to 3 Al and 2 Cu; C to 1 Al; Cl to 1 Al; H to 1 Al"}, "top": {"eV_against_the_top_on_the_structures_mesh": 0.0, "parting_Al1–Cl10_Å": 3.24, "bonded": "Al to 3 Al and 2 Cu; C to 1 Al; Cl to 1 Al; H to 1 Al"}, "after": {"eV_against_the_top_on_the_structures_mesh": -0.18, "parting_Al1–Cl10_Å": 4.5, "bonded": "Al to 3 Al and 2 Cu; C to 1 Al; Cl to 1 Al; H to 1 Al"}}, "at_the_top": {"bonds_to_the_slab_Å": {"Al1–Al(s)": [2.67, 2.95, 2.95], "Al1–Cu(s)": [2.7, 2.81], "C6–Al(s)": [2.26], "Cl10–Al(s)": [2.32], "H11–Al(s)": [1.71]}, "own_bonds_Å": {"Al1–C2": 1.98, "Al1–C6": 2.1, "Al1–H11": 1.76}, "bader_charge_e": -1.28, "bader_charges_e": {"Al1": 1.91, "C2": -0.69, "C6": -0.91, "Cl10": -0.83}, "work_function_eV": {"clean": 4.09, "with_it": 4.17}, "d_band_centre_of_the_bonded_atoms_when_clean_eV": -3.59, "largest_move_of_a_slab_atom_Å": 0.37, "wavenumbers_cm-1": "23i 80 87 101 112 128 150 165 172 202 222 288 435 528 597 604 656 660 688 1166 1207 1210 1369 1380 1395 1401 1427 2891 2924 2929 2998 3011 3018", "structure_Å": "Al1 0.00 0.00 1.78; C2 -0.32 -1.12 3.38; H3 -0.52 -0.48 4.25; H4 0.53 -1.76 3.61; H5 -1.20 -1.76 3.22; C6 1.11 1.69 2.36; H7 1.30 1.07 3.26; H8 0.43 2.51 2.64; H9 2.12 2.11 2.21; Cl10 3.06 -1.02 2.02; H11 -1.50 0.90 1.64; Cu(s) 0.30 0.03 -1.01; Al(s) 1.44 1.99 0.14; Cu(s) -0.79 -1.86 -0.01; Al(s) -2.01 0.43 0.07; Al(s) 1.82 -1.69 0.18"}}, "run_times": ["a search for a fragment's poses with the learned potential PET-MAD (126 atoms): 1,104 s on 16 vCPUs (Intel Xeon).", "a search for a step's saddles with the learned potential PET-MAD (126 atoms): 638 s on 16 vCPUs (AMD EPYC).", "rev-vdW-DF2 search for a saddle and its ends in our DFT code, with the learned potential PET-MAD choosing the steps (126 atoms): 1,212 s on 16 vCPUs (Intel Xeon).", "rev-vdW-DF2 relaxation of a slab in our DFT code (115 atoms): 109 s on 16 vCPUs (Intel Xeon).", "rev-vdW-DF2 single point on a slab in our DFT code, with a search for lower electronic states, 3 runs (115 to 126 atoms): 36 to 547 s each on 16 vCPUs (AMD EPYC, Intel Xeon).", "r²SCAN+rVV10 single point on a slab in our DFT code, with a search for lower electronic states, 2 runs (115 to 126 atoms): 228 to 248 s each on 16 vCPUs (AMD EPYC).", "optB88-vdW single point on a slab in our DFT code, with a search for lower electronic states, 2 runs (115 to 126 atoms): 135 to 164 s each on 16 vCPUs (Intel Xeon).", "RPBE single point on a slab in our DFT code, with a search for lower electronic states, 2 runs (115 to 126 atoms): 85 to 97 s each on 16 vCPUs (AMD EPYC, Intel Xeon).", "searches for saddles and their ends with a learned potential, and not DFT (126 atoms): 17 s on one shared H100.", "rev-vdW-DF2 force constants of an adsorbate by finite differences in our DFT code, 2 runs (126 atoms): 888 to 900 s each on 16 vCPUs (AMD EPYC, Intel Xeon)."]}